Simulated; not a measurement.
{"formula": "ZnPaCl6", "space_group": "C2/m", "property": "magnetic ground state among collinear orders", "method": {"name": "r²SCAN+rVV10", "program": "dft", "known_error": "On compounds of Ce, Yb and the actinides in our tests, it told rightly whether a magnet has a net moment or is an antiferromagnet in 29 of 41, and gave moments to 30 of 43 that have no magnetic order. Its competing phases and elements may have used any of our builds. Put on one zero, their energies agreed within 0.13 meV per atom in nine of ten, but about one magnetic run in fifty ended in another state."}, "notes": ["The moments are spins alone, and a site's is that within a sphere whose radius is about 0.4 of its atom's shortest bond.", "The values with spin–orbit coupling rest on a further run, with no atom moved and the spins started along c. All the others leave it out.", "Few compounds of Pa have been made, so a missing competing phase is likelier than usual.", "A partly filled 5f shell has several states in r²SCAN, and a calculation can end in one that is up to 0.1 eV per atom above the lowest, with another gap and another ranking of the magnetic orders.", "The moments on protactinium are the spins alone, without the orbital moment, which opposes the spin and is usually as large or larger. The real moments on protactinium, and their order, may be quite different, or they may vanish.", "r²SCAN puts the filled 5f levels of protactinium too high and the empty ones too low, so the real gap may be much wider than r²SCAN's, as it was by 1.5 to 2 eV in our tests of three dioxides.", "With spin–orbit coupling a gap in r²SCAN+rVV10 is usually too narrow, so it needn't be nearer the real one than the gap without."], "caution": "Some of these results are doubtful; see the notes after them.", "structure": {"cell": {"a": 6.351, "b": 10.916, "c": 6.331, "beta": 107.86}, "sites": [["Zn", "2a", 0, 0, 0], ["Pa", "2d", 0, 0.5, 0.5], ["Cl", "4i", 0.2486, 0, 0.7603], ["Cl", "8j", 0.2259, 0.1598, 0.2336]], "relaxed_in": "r²SCAN+rVV10", "starting_structure": "a calculated one from the Alexandria database"}, "values": {"magnetic_order": "ferromagnetic", "kind_of_order_is_decided_in_this_method": false, "net_moment_μB_per_formula_unit": 1.0, "magnetisation_T": 0.056, "site_moments_μB": {"Pa": 0.92}, "with_spin_orbit": {"sizes_of_spin_moments_μB": {"Pa": 0.85}, "net_spin_moment_μB_per_formula_unit": 0.93}, "without_it_on_the_same_k_points": {"sizes_of_spin_moments_μB": {"Pa": 0.92}, "net_spin_moment_μB_per_formula_unit": 1.0}}, "ground_state": {"method": "r²SCAN+rVV10", "program": "dft", "energy_above_hull_meV_per_atom": 71}, "notes_on_the_results": {"notes": ["The lowest orders that were compared lie within 1 meV per magnetic atom of each other, so in this method the crystal would order only below about 10 K, if at all, unless other pairs of spins couple more strongly.", "The magnetic order is undecided, since the lowest states are too close to rank with confidence. One of them has opposed spins and no net moment, and the values are for another.", "This is the lowest state found from 11 collinear starts. With the full k-points, and relaxed only where that promised a gain, the best other state, in which the share of Pa–Pa pairs that are opposed is half at 6.31 Å and none at 6.33 Å, lies within 0.1 meV per Pa of it. The gap depends on the order: in r²SCAN+rVV10 and on the same k-points, another state, with opposed spins and no net moment, has a gap that is 0.09 eV wider."]}}